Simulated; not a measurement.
{"formula": "Er3BeCrS7", "space_group": "P6_3", "property": "shifts of the vibrations at Γ with pressure", "method": {"name": "harmonic modes at Γ, from force constants by displacements in r²SCAN, in cells with 2% less and more volume, with the shape and atoms relaxed, in the same magnetic order", "program": "Our DFT code, with our own scripts for the modes and their slopes", "known_error": "We haven't tested a magnet's slopes against measurement, but in 14 insulators without moments, half of 62 measured slopes, all under 10 cm⁻¹ per GPa, were met within 0.4."}, "notes": ["A Grüneisen parameter is −d ln ν/d ln V, and a slope is that times the frequency over the bulk modulus, both at zero pressure and 0 K.", "In our tests, two codes' Grüneisen parameters differed by up to 0.15 for lines above 170 cm⁻¹, and mostly by up to 0.4 for those from 90 to 150, and none under 90 was compared. For a line near 90 cm⁻¹ that pressure softens fast, they were −5.9 and −4.4.", "Polar modes are taken at their transverse frequencies.", "Our tests of these vibrations against measurement had no crystal with a partly filled 4f shell in the core.", "The remaining notes are on the crystal's structure and ground state.", "Er is calculated as trivalent, with its 4f electrons held in the core, so their moment and levels are left out. Its PAW file is pslibrary's, regenerated with an added f projector that was set by agreement with VASP.", "r²SCAN can choose the wrong magnetic order, or give one to a crystal that really has none."], "caution": "The crystal's structure or ground state is in some doubt; see the notes after the results.", "values": {"highest_mode_slope_cm-1_per_GPa": 10.6, "highest_mode_gruneisen_parameter": 1.11, "least_gruneisen_parameter_of_modes_from_50_cm-1": -1.0, "modes": [{"frequency_cm-1": 56, "symmetry": "A", "allowed_in": "Raman and infrared", "gruneisen_parameter": -1.0, "slope_cm-1_per_GPa": -1.0, "kinetic_energy_and_motion": "Er 91%"}, {"frequency_cm-1": 61, "symmetry": "B", "allowed_in": "neither Raman nor infrared", "gruneisen_parameter": 3.1, "slope_cm-1_per_GPa": 3.3, "kinetic_energy_and_motion": "Er 94%"}, {"frequency_cm-1": 73, "symmetry": "E2", "allowed_in": "Raman", "gruneisen_parameter": 1.0, "slope_cm-1_per_GPa": 1.2, "kinetic_energy_and_motion": "Er 91%"}, {"frequency_cm-1": 79, "symmetry": "E1", "allowed_in": "Raman and infrared", "gruneisen_parameter": 1.7, "slope_cm-1_per_GPa": 2.3, "kinetic_energy_and_motion": "Er 93%"}, {"frequency_cm-1": 81, "symmetry": "E2", "allowed_in": "Raman", "gruneisen_parameter": 0.4, "slope_cm-1_per_GPa": 0.5, "kinetic_energy_and_motion": "Er 92%"}, {"frequency_cm-1": 88, "symmetry": "E1", "allowed_in": "Raman and infrared", "gruneisen_parameter": 1.8, "slope_cm-1_per_GPa": 2.7, "kinetic_energy_and_motion": "Er 82%"}, {"frequency_cm-1": 89, "symmetry": "B", "allowed_in": "neither Raman nor infrared", "gruneisen_parameter": 1.1, "slope_cm-1_per_GPa": 1.8, "kinetic_energy_and_motion": "Er 85%"}, {"frequency_cm-1": 92, "symmetry": "A", "allowed_in": "Raman and infrared", "gruneisen_parameter": 5.5, "slope_cm-1_per_GPa": 8.9, "kinetic_energy_and_motion": "S 52%, Cr 28%, Er 20%"}, {"frequency_cm-1": 103, "symmetry": "E2", "allowed_in": "Raman", "gruneisen_parameter": 1.7, "slope_cm-1_per_GPa": 3.1, "kinetic_energy_and_motion": "Er 90%"}, {"frequency_cm-1": 128, "symmetry": "B", "allowed_in": "neither Raman nor infrared", "gruneisen_parameter": 1.2, "slope_cm-1_per_GPa": 2.7, "kinetic_energy_and_motion": "Er 92%"}, {"frequency_cm-1": 134, "symmetry": "E1", "allowed_in": "Raman and infrared", "gruneisen_parameter": 1.6, "slope_cm-1_per_GPa": 3.6, "kinetic_energy_and_motion": "S 38%, Er 34%, Cr 28%"}, {"frequency_cm-1": 148, "symmetry": "A", "allowed_in": "Raman and infrared", "gruneisen_parameter": 2.4, "slope_cm-1_per_GPa": 6.1, "kinetic_energy_and_motion": "Er 57%, S 31%"}, {"frequency_cm-1": 166, "symmetry": "A", "allowed_in": "Raman and infrared", "gruneisen_parameter": 1.3, "slope_cm-1_per_GPa": 3.8, "kinetic_energy_and_motion": "S 60%, Er 39%"}, {"frequency_cm-1": 169, "symmetry": "E1", "allowed_in": "Raman and infrared", "gruneisen_parameter": 0.6, "slope_cm-1_per_GPa": 1.8, "kinetic_energy_and_motion": "S 74%; shifts BeS₄ groups"}, {"frequency_cm-1": 179, "symmetry": "E2", "allowed_in": "Raman", "gruneisen_parameter": 0.75, "slope_cm-1_per_GPa": 2.4, "kinetic_energy_and_motion": "S 81%"}, {"frequency_cm-1": 180, "symmetry": "B", "allowed_in": "neither Raman nor infrared", "gruneisen_parameter": 1.5, "slope_cm-1_per_GPa": 4.7, "kinetic_energy_and_motion": "S 92%"}, {"frequency_cm-1": 188, "symmetry": "E2", "allowed_in": "Raman", "gruneisen_parameter": 0.82, "slope_cm-1_per_GPa": 2.7, "kinetic_energy_and_motion": "Cr 50%, S 49%"}, {"frequency_cm-1": 197, "symmetry": "A", "allowed_in": "Raman and infrared", "gruneisen_parameter": 1.21, "slope_cm-1_per_GPa": 4.2, "kinetic_energy_and_motion": "S 79%, Er 16%"}, {"frequency_cm-1": 207, "symmetry": "B", "allowed_in": "neither Raman nor infrared", "gruneisen_parameter": 0.31, "slope_cm-1_per_GPa": 1.1, "kinetic_energy_and_motion": "Cr 53%, S 46%"}, {"frequency_cm-1": 220, "symmetry": "E2", "allowed_in": "Raman", "gruneisen_parameter": 0.67, "slope_cm-1_per_GPa": 2.6, "kinetic_energy_and_motion": "S 89%"}, {"frequency_cm-1": 221, "symmetry": "B", "allowed_in": "neither Raman nor infrared", "gruneisen_parameter": 1.6, "slope_cm-1_per_GPa": 6.2, "kinetic_energy_and_motion": "S 94%"}, {"frequency_cm-1": 225, "symmetry": "E1", "allowed_in": "Raman and infrared", "gruneisen_parameter": 1.57, "slope_cm-1_per_GPa": 6.2, "kinetic_energy_and_motion": "S 96%"}, {"frequency_cm-1": 227, "symmetry": "A", "allowed_in": "Raman and infrared", "gruneisen_parameter": 0.91, "slope_cm-1_per_GPa": 3.6, "kinetic_energy_and_motion": "S 87%; turns BeS₄ groups"}, {"frequency_cm-1": 232, "symmetry": "E2", "allowed_in": "Raman", "gruneisen_parameter": 1.54, "slope_cm-1_per_GPa": 6.3, "kinetic_energy_and_motion": "S 89%"}, {"frequency_cm-1": 242, "symmetry": "E1", "allowed_in": "Raman and infrared", "gruneisen_parameter": 1.0, "slope_cm-1_per_GPa": 4.2, "kinetic_energy_and_motion": "S 96%"}, {"frequency_cm-1": 247, "symmetry": "B", "allowed_in": "neither Raman nor infrared", "gruneisen_parameter": 1.12, "slope_cm-1_per_GPa": 4.9, "kinetic_energy_and_motion": "S 80%; shifts BeS₄ groups"}, {"frequency_cm-1": 256, "symmetry": "E1", "allowed_in": "Raman and infrared", "gruneisen_parameter": 0.8, "slope_cm-1_per_GPa": 3.6, "kinetic_energy_and_motion": "S 99%"}, {"frequency_cm-1": 257, "symmetry": "E2", "allowed_in": "Raman", "gruneisen_parameter": 1.28, "slope_cm-1_per_GPa": 5.8, "kinetic_energy_and_motion": "S 93%"}, {"frequency_cm-1": 270, "symmetry": "E1", "allowed_in": "Raman and infrared", "gruneisen_parameter": 0.96, "slope_cm-1_per_GPa": 4.5, "kinetic_energy_and_motion": "S 92%; bends BeS₄ groups"}, {"frequency_cm-1": 275, "symmetry": "A", "allowed_in": "Raman and infrared", "gruneisen_parameter": 0.49, "slope_cm-1_per_GPa": 2.4, "kinetic_energy_and_motion": "Cr 50%, S 50%; stretches Cr–S"}, {"frequency_cm-1": 277, "symmetry": "E2", "allowed_in": "Raman", "gruneisen_parameter": 0.6, "slope_cm-1_per_GPa": 2.9, "kinetic_energy_and_motion": "S 73%, Cr 26%; stretches Cr–S"}, {"frequency_cm-1": 291, "symmetry": "E2", "allowed_in": "Raman", "gruneisen_parameter": 0.66, "slope_cm-1_per_GPa": 3.4, "kinetic_energy_and_motion": "S 90%; stretches Cr–S"}, {"frequency_cm-1": 299, "symmetry": "E2", "allowed_in": "Raman", "gruneisen_parameter": 0.71, "slope_cm-1_per_GPa": 3.7, "kinetic_energy_and_motion": "S 94%"}, {"frequency_cm-1": 303, "symmetry": "E1", "allowed_in": "Raman and infrared", "gruneisen_parameter": 0.84, "slope_cm-1_per_GPa": 4.5, "kinetic_energy_and_motion": "S 84%"}, {"frequency_cm-1": 307, "symmetry": "B", "allowed_in": "neither Raman nor infrared", "gruneisen_parameter": 0.45, "slope_cm-1_per_GPa": 2.4, "kinetic_energy_and_motion": "S 99%"}, {"frequency_cm-1": 321, "symmetry": "A", "allowed_in": "Raman and infrared", "gruneisen_parameter": 0.39, "slope_cm-1_per_GPa": 2.2, "kinetic_energy_and_motion": "S 95%; bends BeS₄ groups"}, {"frequency_cm-1": 327, "symmetry": "B", "allowed_in": "neither Raman nor infrared", "gruneisen_parameter": 0.68, "slope_cm-1_per_GPa": 3.9, "kinetic_energy_and_motion": "S 71%, Cr 29%; stretches Cr–S"}, {"frequency_cm-1": 334, "symmetry": "A", "allowed_in": "Raman and infrared", "gruneisen_parameter": 0.45, "slope_cm-1_per_GPa": 2.6, "kinetic_energy_and_motion": "S 98%; stretches Cr–S"}, {"frequency_cm-1": 338, "symmetry": "B", "allowed_in": "neither Raman nor infrared", "gruneisen_parameter": 0.37, "slope_cm-1_per_GPa": 2.2, "kinetic_energy_and_motion": "S 97%; bends BeS₄ groups"}, {"frequency_cm-1": 340, "symmetry": "A", "allowed_in": "Raman and infrared", "gruneisen_parameter": 0.82, "slope_cm-1_per_GPa": 4.9, "kinetic_energy_and_motion": "S 99%; stretches Be–S symmetrically"}, {"frequency_cm-1": 351, "symmetry": "B", "allowed_in": "neither Raman nor infrared", "gruneisen_parameter": 0.84, "slope_cm-1_per_GPa": 5.2, "kinetic_energy_and_motion": "S 85%; stretches Be–S symmetrically"}, {"frequency_cm-1": 355, "symmetry": "E1", "allowed_in": "Raman and infrared", "gruneisen_parameter": 0.61, "slope_cm-1_per_GPa": 3.8, "kinetic_energy_and_motion": "S 62%, Cr 36%; stretches Cr–S"}, {"frequency_cm-1": 509, "symmetry": "E1", "allowed_in": "Raman and infrared", "gruneisen_parameter": 0.99, "slope_cm-1_per_GPa": 8.9, "kinetic_energy_and_motion": "Be 85%; stretches Be–S antisymmetrically"}, {"frequency_cm-1": 527, "symmetry": "E2", "allowed_in": "Raman", "gruneisen_parameter": 0.92, "slope_cm-1_per_GPa": 8.5, "kinetic_energy_and_motion": "Be 83%, S 16%; stretches Be–S antisymmetrically"}, {"frequency_cm-1": 536, "symmetry": "A", "allowed_in": "Raman and infrared", "gruneisen_parameter": 1.13, "slope_cm-1_per_GPa": 10.6, "kinetic_energy_and_motion": "Be 88%; stretches Be–S antisymmetrically"}, {"frequency_cm-1": 547, "symmetry": "B", "allowed_in": "neither Raman nor infrared", "gruneisen_parameter": 1.11, "slope_cm-1_per_GPa": 10.6, "kinetic_energy_and_motion": "Be 89%; stretches Be–S antisymmetrically"}], "bulk_modulus_GPa": 57, "percent_change_of_axes_for_1_percent_of_volume": {"a": 0.4, "c": 0.2}}, "structure": {"cell": {"a": 9.484, "c": 5.999}, "sites": [["Er", "6c", 0.1549, 0.3958, 0], ["Be", "2b", "1/3", "2/3", 0.4129], ["Cr", "2a", 0, 0, 0.3344], ["S", "2b", "1/3", "2/3", 0.764], ["S", "6c", 0.099, 0.2291, 0.5907], ["S", "6c", 0.0999, 0.5791, 0.2767]], "relaxed_in": "r²SCAN", "starting_structure": "a calculated one from the Materials Project"}, "ground_state": {"method": "r²SCAN", "program": "our DFT code", "energy_above_hull_meV_per_atom": 55, "magnetic_order_without_4f_moments": "antiferromagnetic"}, "notes_on_the_results": {"notes": ["A separate calculation of its harmonic spectrum, by frozen waves, found no imaginary mode at its own wavevectors.", "The remaining notes are on the crystal's structure and ground state.", "Without a U, the gap in r²SCAN of a compound with moments on an open d shell can be several times too narrow."]}, "run_times": {"this_property": ["Our DFT code, r²SCAN relaxation in a fixed cell, 5 runs (24 atoms, 112 k-points, spin-polarised): from 62 s (3 steps) to 1.9 min (5 steps) on 16 vCPUs (AMD EPYC), summing to 7.0 min.", "Our DFT code, r²SCAN finite-difference Γ-point phonons with their ground state, 4 runs (24 atoms, spin-polarised): from 73 min (96 k-points) to 3.2 h (243 k-points) on 16 vCPUs (Intel Xeon), summing to 9.4 h.", "Together these used 152 vCPU-hours."]}}